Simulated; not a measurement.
{"series": "Monolayers of CuInP₂S₆'s type, with Ag, Al and X", "what_changes": "the element X", "about": "These values are gathered from the members' own records, and the series may have further members that aren't given here. A pair of members is compared in the methods that have both. The methods disagree on it if two put it in opposite orders, each by more than any stated margin, and it's otherwise too close to tell if one is within that margin. Signs are counted likewise. A percentage is null where the mean size is within the margin. Agreement between methods doesn't show that they're right.", "quantities": [{"quantity": "the size of the polarisation, in pC/m", "methods_and_checks": ["Plane-wave PAW DFT in VASP, for free-standing layers with static nuclei, each in its method's own structure. Any values in HSE06 or the RPA are instead single points on the r²SCAN+rVV10 structures. Each layer's type of structure is assumed, and it may never have been made in that form. The cell is hexagonal, with 10 atoms. The polar shift is the height of the mobile ion (Cu or Ag) over the middle of the chalcogens' two planes. The barrier is the top of the path over the polar form, with that form's lattice held. Polarisations, energies and gaps weren't checked against measurements. r²SCAN+rVV10's polar displacements are 21% off those measured in bulk crystals."], "members": [{"member": "AgAlP₂Se₆", "r²SCAN+rVV10": 0.0, "r²SCAN": 0.0, "PBEsol": 0.0, "LDA": 0.0}, {"member": "AgAlP₂S₆", "r²SCAN+rVV10": 0.0, "r²SCAN": 0.0, "PBEsol": 0.0, "LDA": 0.0}], "agreement": {"margin": 0.1, "all methods": {"on_each_member's_sign": {"agree": 0, "disagree": 0, "too_close_to_tell": 2}, "on_each_pair's_order": {"agree": 0, "disagree": 0, "too_close_to_tell": 1}}, "r²SCAN against r²SCAN+rVV10": {"on_each_member's_sign": {"agree": 0, "disagree": 0, "too_close_to_tell": 2}, "on_each_pair's_order": {"agree": 0, "disagree": 0, "too_close_to_tell": 1}, "mean_difference": 0.0, "mean_absolute_difference_as_percent_of_the_mean_size": null, "mean_absolute_difference_in_changes_between_members_as_percent_of_their_mean_size": null}, "PBEsol against r²SCAN+rVV10": {"on_each_member's_sign": {"agree": 0, "disagree": 0, "too_close_to_tell": 2}, "on_each_pair's_order": {"agree": 0, "disagree": 0, "too_close_to_tell": 1}, "mean_difference": 0.0, "mean_absolute_difference_as_percent_of_the_mean_size": null, "mean_absolute_difference_in_changes_between_members_as_percent_of_their_mean_size": null}, "LDA against r²SCAN+rVV10": {"on_each_member's_sign": {"agree": 0, "disagree": 0, "too_close_to_tell": 2}, "on_each_pair's_order": {"agree": 0, "disagree": 0, "too_close_to_tell": 1}, "mean_difference": 0.0, "mean_absolute_difference_as_percent_of_the_mean_size": null, "mean_absolute_difference_in_changes_between_members_as_percent_of_their_mean_size": null}}}, {"quantity": "the energy with no polar shift over the polar form's, on that form's lattice, in meV per cell", "methods_and_checks": ["Plane-wave PAW DFT in VASP, for free-standing layers with static nuclei, each in its method's own structure. Any values in HSE06 or the RPA are instead single points on the r²SCAN+rVV10 structures. Each layer's type of structure is assumed, and it may never have been made in that form. The cell is hexagonal, with 10 atoms. The polar shift is the height of the mobile ion (Cu or Ag) over the middle of the chalcogens' two planes. The barrier is the top of the path over the polar form, with that form's lattice held. Polarisations, energies and gaps weren't checked against measurements. r²SCAN+rVV10's polar displacements are 21% off those measured in bulk crystals."], "members": [{"member": "AgAlP₂Se₆", "r²SCAN+rVV10": 0.0, "r²SCAN": -0.01, "PBEsol": 0.0, "LDA": 0.0}, {"member": "AgAlP₂S₆", "r²SCAN+rVV10": -0.01, "r²SCAN": -0.04, "PBEsol": 0.0, "LDA": 0.0}], "agreement": {"margin": 0.5, "all methods": {"on_each_member's_sign": {"agree": 0, "disagree": 0, "too_close_to_tell": 2}, "on_each_pair's_order": {"agree": 0, "disagree": 0, "too_close_to_tell": 1}}, "r²SCAN against r²SCAN+rVV10": {"on_each_member's_sign": {"agree": 0, "disagree": 0, "too_close_to_tell": 2}, "on_each_pair's_order": {"agree": 0, "disagree": 0, "too_close_to_tell": 1}, "mean_difference": -0.02, "mean_absolute_difference_as_percent_of_the_mean_size": null, "mean_absolute_difference_in_changes_between_members_as_percent_of_their_mean_size": null}, "PBEsol against r²SCAN+rVV10": {"on_each_member's_sign": {"agree": 0, "disagree": 0, "too_close_to_tell": 2}, "on_each_pair's_order": {"agree": 0, "disagree": 0, "too_close_to_tell": 1}, "mean_difference": 0.005, "mean_absolute_difference_as_percent_of_the_mean_size": null, "mean_absolute_difference_in_changes_between_members_as_percent_of_their_mean_size": null}, "LDA against r²SCAN+rVV10": {"on_each_member's_sign": {"agree": 0, "disagree": 0, "too_close_to_tell": 2}, "on_each_pair's_order": {"agree": 0, "disagree": 0, "too_close_to_tell": 1}, "mean_difference": 0.005, "mean_absolute_difference_as_percent_of_the_mean_size": null, "mean_absolute_difference_in_changes_between_members_as_percent_of_their_mean_size": null}}}, {"quantity": "the polar shift, in Å", "methods_and_checks": ["Plane-wave PAW DFT in VASP, for free-standing layers with static nuclei, each in its method's own structure. Any values in HSE06 or the RPA are instead single points on the r²SCAN+rVV10 structures. Each layer's type of structure is assumed, and it may never have been made in that form. The cell is hexagonal, with 10 atoms. The polar shift is the height of the mobile ion (Cu or Ag) over the middle of the chalcogens' two planes. The barrier is the top of the path over the polar form, with that form's lattice held. Polarisations, energies and gaps weren't checked against measurements. r²SCAN+rVV10's polar displacements are 21% off those measured in bulk crystals."], "members": [{"member": "AgAlP₂Se₆", "r²SCAN+rVV10": 0.002, "r²SCAN": 0.001, "PBEsol": 0.0, "LDA": 0.0}, {"member": "AgAlP₂S₆", "r²SCAN+rVV10": 0.004, "r²SCAN": 0.001, "PBEsol": 0.0, "LDA": 0.001}], "agreement": {"margin": 0.01, "all methods": {"on_each_member's_sign": {"agree": 0, "disagree": 0, "too_close_to_tell": 2}, "on_each_pair's_order": {"agree": 0, "disagree": 0, "too_close_to_tell": 1}}, "r²SCAN against r²SCAN+rVV10": {"on_each_member's_sign": {"agree": 0, "disagree": 0, "too_close_to_tell": 2}, "on_each_pair's_order": {"agree": 0, "disagree": 0, "too_close_to_tell": 1}, "mean_difference": -0.002, "mean_absolute_difference_as_percent_of_the_mean_size": null, "mean_absolute_difference_in_changes_between_members_as_percent_of_their_mean_size": null}, "PBEsol against r²SCAN+rVV10": {"on_each_member's_sign": {"agree": 0, "disagree": 0, "too_close_to_tell": 2}, "on_each_pair's_order": {"agree": 0, "disagree": 0, "too_close_to_tell": 1}, "mean_difference": -0.003, "mean_absolute_difference_as_percent_of_the_mean_size": null, "mean_absolute_difference_in_changes_between_members_as_percent_of_their_mean_size": null}, "LDA against r²SCAN+rVV10": {"on_each_member's_sign": {"agree": 0, "disagree": 0, "too_close_to_tell": 2}, "on_each_pair's_order": {"agree": 0, "disagree": 0, "too_close_to_tell": 1}, "mean_difference": -0.0025, "mean_absolute_difference_as_percent_of_the_mean_size": null, "mean_absolute_difference_in_changes_between_members_as_percent_of_their_mean_size": null}}}, {"quantity": "the gap, in eV", "methods_and_checks": ["Plane-wave PAW DFT in VASP, for free-standing layers with static nuclei, each in its method's own structure. Any values in HSE06 or the RPA are instead single points on the r²SCAN+rVV10 structures. Each layer's type of structure is assumed, and it may never have been made in that form. The cell is hexagonal, with 10 atoms. The polar shift is the height of the mobile ion (Cu or Ag) over the middle of the chalcogens' two planes. The barrier is the top of the path over the polar form, with that form's lattice held. Polarisations, energies and gaps weren't checked against measurements. r²SCAN+rVV10's polar displacements are 21% off those measured in bulk crystals."], "members": [{"member": "AgAlP₂Se₆", "r²SCAN+rVV10": 1.881, "r²SCAN": 1.859, "PBEsol": 1.482, "PBEsol with spin–orbit coupling": 1.424, "LDA": 1.47, "HSE06": 2.463}, {"member": "AgAlP₂S₆", "r²SCAN+rVV10": 2.485, "r²SCAN": 2.466, "PBEsol": 2.035, "PBEsol with spin–orbit coupling": 2.029, "LDA": 2.034, "HSE06": 3.174}], "agreement": {"margin": 0.02, "all methods": {"on_each_member's_sign": {"agree": 2, "disagree": 0}, "on_each_pair's_order": {"agree": 1, "disagree": 0}}, "r²SCAN against r²SCAN+rVV10": {"on_each_member's_sign": {"agree": 2, "disagree": 0}, "on_each_pair's_order": {"agree": 1, "disagree": 0}, "mean_difference": -0.0205, "mean_absolute_difference_as_percent_of_the_mean_size": 0.9, "mean_absolute_difference_in_changes_between_members_as_percent_of_their_mean_size": 0.5}, "PBEsol against r²SCAN+rVV10": {"on_each_member's_sign": {"agree": 2, "disagree": 0}, "on_each_pair's_order": {"agree": 1, "disagree": 0}, "mean_difference": -0.424, "mean_absolute_difference_as_percent_of_the_mean_size": 19.4, "mean_absolute_difference_in_changes_between_members_as_percent_of_their_mean_size": 8.4}, "PBEsol with spin–orbit coupling against r²SCAN+rVV10": {"on_each_member's_sign": {"agree": 2, "disagree": 0}, "on_each_pair's_order": {"agree": 1, "disagree": 0}, "mean_difference": -0.457, "mean_absolute_difference_as_percent_of_the_mean_size": 20.9, "mean_absolute_difference_in_changes_between_members_as_percent_of_their_mean_size": 0.2}, "LDA against r²SCAN+rVV10": {"on_each_member's_sign": {"agree": 2, "disagree": 0}, "on_each_pair's_order": {"agree": 1, "disagree": 0}, "mean_difference": -0.431, "mean_absolute_difference_as_percent_of_the_mean_size": 19.7, "mean_absolute_difference_in_changes_between_members_as_percent_of_their_mean_size": 6.6}, "HSE06 against r²SCAN+rVV10": {"on_each_member's_sign": {"agree": 2, "disagree": 0}, "on_each_pair's_order": {"agree": 1, "disagree": 0}, "mean_difference": 0.636, "mean_absolute_difference_as_percent_of_the_mean_size": 29.1, "mean_absolute_difference_in_changes_between_members_as_percent_of_their_mean_size": 17.7}}}]}